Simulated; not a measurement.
{"step": "MoCp(CO)2(NO)* → MoCp(CO)(NO)* + CO*", "abbreviations": {"Cp": "cyclopentadienyl, C5H5"}, "face": "Mo(110)", "about": "Part of a network of reactions for the thermal atomic layer deposition of Mo on itself. The slab was cut from the crystal at rev-vdW-DF2's lattice (a = 3.149 Å), and is 6.7 Å thick, with its lowest 50% of atoms held. In rev-vdW-DF2's tests of this slab with Cl, CO and an adatom, a finer k-mesh than the energies' moved an energy of adsorption by up to 0.03 eV (1.5%), a wider cell (where the site was the same) by 0.02 eV (0.8%), and more held layers by 0.02 eV (0.9%), where the percentages are of those energies' mean size. ", "method": "Plane-wave PAW DFT in our DFT code. rev-vdW-DF2 made the structures and vibrations, from starts that learned potentials proposed, and r²SCAN+rVV10, optB88-vdW and RPBE are single points on those structures. optB88-vdW is close kin to rev-vdW-DF2, so their agreement shows little, and RPBE has no dispersion, so it binds large fragments too weakly. A star marks what is adsorbed. Each fragment is alone in its cell on a clean face, where a film that grows is crowded and rough. Energies are electronic, with no zero-point energy unless they say so. The slab is Mo100, with its lowest 50 atoms held, in a cell of 1.75 nm² by 25 Å, with a dipole correction. Its k-mesh is 2×2 shifted for structures and 3×3 for energies, which are extrapolated from a Gaussian smearing of 0.2 eV. Each energy had a search for lower electronic states. rev-vdW-DF2's also tested for a magnet, and the other methods have spin only where it found one. Wavenumbers are with the slab held still, so by the reduced mass the stretch of a bond to one of its atoms is too low, by up to about half where that atom is much the lighter. Reactants and products are each at their lowest found, and apart, from runs that aren't among those timed here. For a metal complex that any cycle doses, a whole silane, H2, O2, O3 and N2O, that is only among the forms in which it lands from the gas. Free molecules and solids were relaxed in rev-vdW-DF2 too, in cells and meshes of their own, and each method has one cutoff for them and the slab. Atoms count as bonded within 1.22 times the sum of their covalent radii plus 0.1 Å, and hollows of different stacking aren't told apart.", "search": "The learned potential PET-MAD began 18 scans and 40 guesses with the bonds half made, and refined the lowest, which it also tried at 24 other places. Another learned potential climbed from 32 copies of the lowest tops. DFT tried 5 of the lowest paths, and a lower one may exist. Moves between sites and conformers are taken to be faster than the step. One calculator jumped between all these structures, which is the likely cause of any warning on its trajectory's energy.", "known_errors": ["Against 15 barriers of small molecules on Ru, Rh, Ir and NiAl, derived from measurements (three are those of functionals that match molecular beams, one of them RPBE), the mean absolute error was 0.41 eV (46% of the mean size) in rev-vdW-DF2, 0.50 (55%) in r²SCAN+rVV10, 0.35 (39%) in optB88-vdW and 0.16 (18%) in RPBE. On average rev-vdW-DF2 put the 7 from the gas 0.56 eV (77%) too low, the 5 splittings on the surface 0.29 eV (31%) too low and the 3 recombinations 0.28 eV (22%) too high. In rev-vdW-DF2, 29 differences between them of over 0.2 eV (0.87 on average) were 58% off, and 86% had the right sign. So rev-vdW-DF2 missed our pass mark (0.2 eV and 25%, with differences under 50% off and 85% right in sign). RPBE met it. Trends between faces are barely tested. No measured case had a halogen, a precursor or a large ligand, or was on Mo or a silicide.", "In all 26 whole reactions that were checked against tabulated enthalpies (of metal halides, carbonyls and RuO₄), all four methods put the way from the gaseous precursor to the film too far uphill, by a mean 1.6 to 1.9 eV a molecule (47% to 57% of the mean size). Their spread doesn't show this error, and how it's shared among the steps is unknown.", "A random 162 steps were searched again on PET-MAD alone, about three times as hard and from another seed. In rev-vdW-DF2 its top was over 0.1 eV lower (about 14% of a typical barrier) in 24, and that much higher in 11. Only 10 of the lower ones were converged saddles that lead to the products, and those were at most 0.5 eV lower.", "As a test of the program alone, VASP made r²SCAN+rVV10 single points on the same structures for 1099 steps of smaller fragments without spin. Its barriers differed from our DFT code's by a mean 0.004 eV (0.6% of their mean size), and by at most 0.03."], "outcome": "The top is a saddle that was converged on DFT's forces, with a negative curvature along its mode. DFT relaxations from its two sides gave the structures before and after it. Those could stop at 0.05 eV/Å, so either may be a shelf and no true minimum.", "top_above_the_reactants_eV": {"rev-vdW-DF2": 0.55, "r²SCAN+rVV10": 0.54, "optB88-vdW": 0.53, "RPBE": 0.59, "range": "0.06 eV, 11% of their mean size (0.02 eV without RPBE)"}, "top_above_the_free_molecule_eV": {"rev-vdW-DF2": -5.59, "r²SCAN+rVV10": -6.23, "optB88-vdW": -5.42, "RPBE": -2.91, "range": "3.32 eV, 66% of their mean size (0.81 eV without RPBE)", "signs": "agree"}, "reaction_energy_eV": {"rev-vdW-DF2": -0.04, "r²SCAN+rVV10": -0.13, "optB88-vdW": -0.08, "RPBE": -0.17, "range": "0.13 eV, 124% of their mean size (0.09 eV without RPBE)", "signs": "agree"}, "rates": {"about": "By transition-state theory, at kT/h over the highest in free energy of the top and the two sides, with no tunnelling, diffusion or count of equivalent paths. Where two fragments meet, a constant is per site, and is to be multiplied by both coverages. The adsorbate's atoms vibrate harmonically on a rigid slab, with imaginary modes and those under 50 cm⁻¹ raised to that, which understates the entropy of what is loosely bound.", "°C": [200, 300, 400], "forward": {"rev-vdW-DF2_zero_point_change_to_the_top_eV": -0.04, "rev-vdW-DF2_prefactor_over_the_top_at_300_°C_per_s": "9.7e+12", "log10_rate_constant_per_s": {"rev-vdW-DF2": [7.5, 8.5, 9.2], "r²SCAN+rVV10": [7.6, 8.6, 9.3], "optB88-vdW": [7.6, 8.6, 9.3], "RPBE": [7.0, 8.1, 8.9], "range": [0.6, 0.5, 0.4], "range_without_RPBE": [0.1, 0.1, 0.1]}}, "backward": {"rev-vdW-DF2_zero_point_change_to_the_top_eV": 0.01, "rev-vdW-DF2_prefactor_over_the_top_at_300_°C_per_s": "8.5e+11", "log10_rate_constant_per_s": {"rev-vdW-DF2": [5.6, 6.7, 7.5], "r²SCAN+rVV10": [4.8, 6.0, 6.9], "optB88-vdW": [5.3, 6.5, 7.3], "RPBE": [3.7, 5.1, 6.1], "range": [1.9, 1.6, 1.4], "range_without_RPBE": [0.8, 0.7, 0.6]}}, "from_the_gas": {"about": "Of an ideal gas that is trapped at every collision, and then either leaves or takes this step, on 15 sites a nm².", "collisions_per_site_and_s_at_10_Pa": [5100.0, 4700.0, 4300.0], "log10_chance_per_collision": {"rev-vdW-DF2": [0.0, 0.0, 0.0], "r²SCAN+rVV10": [0.0, 0.0, 0.0], "optB88-vdW": [0.0, 0.0, 0.0], "RPBE": [0.0, 0.0, 0.0], "range": [0.0, 0.0, 0.0], "range_without_RPBE": [0.0, 0.0, 0.0]}}}, "in_rev-vdW-DF2": {"apart": {"MoCp(CO)2(NO)*": "Mo to 3 Mo; C to 3 Mo (×2); O to 2 Mo (×2); O to 1 Mo; N to 3 Mo", "MoCp(CO)(NO)*": "Mo to 4 Mo; C to 3 Mo; O to 2 Mo (×2); N to 3 Mo", "CO*": "C to 2 Mo; O to 1 Mo"}, "along_the_path": {"before": {"eV_against_the_top_on_the_structures_mesh": -0.23, "parting_Mo1–C14_Å": 2.11, "bonded": "Mo to 4 Mo; C to 3 Mo (×2); O to 1 Mo (×2); N to 3 Mo; O to 2 Mo"}, "top": {"eV_against_the_top_on_the_structures_mesh": 0.0, "parting_Mo1–C14_Å": 2.58, "bonded": "Mo to 4 Mo; C to 3 Mo (×2); O to 2 Mo (×2); O to 1 Mo; N to 3 Mo"}, "after": {"eV_against_the_top_on_the_structures_mesh": -0.38, "parting_Mo1–C14_Å": 3.48, "bonded": "Mo to 4 Mo; C to 3 Mo (×2); O to 2 Mo (×2); O to 1 Mo; N to 3 Mo"}}, "at_the_top": {"bonds_to_the_slab_Å": {"Mo1–Mo(s)": [2.62, 2.91, 3.0, 3.15], "C12–Mo(s)": [2.12, 2.22, 2.42], "O13–Mo(s)": [2.15, 2.52], "C14–Mo(s)": [2.03, 2.21, 2.39], "O15–Mo(s)": [2.22], "N16–Mo(s)": [2.03, 2.12, 2.44], "O17–Mo(s)": [2.07, 2.31]}, "own_bonds_Å": {"Mo1–C2": 2.32, "Mo1–C4": 2.34, "C2–C4": 1.43, "Mo1–C6": 2.34, "C4–C6": 1.42, "Mo1–C8": 2.33, "C6–C8": 1.44, "Mo1–C10": 2.33, "C2–C10": 1.42, "C8–C10": 1.42, "Mo1–C12": 2.07, "C12–O13": 1.35, "Mo1–C14": 2.58, "C14–O15": 1.27, "Mo1–N16": 2.1, "N16–O17": 1.47}, "bader_charge_e": -2.88, "bader_charges_e": {"Mo1": 1.15, "C2": -0.12, "C4": -0.11, "C6": -0.12, "C8": -0.13, "C10": -0.12, "C12": -0.23, "O13": -1.07, "C14": 0.03, "O15": -1.1, "N16": -0.78, "O17": -0.7}, "work_function_eV": {"clean": 4.84, "with_it": 4.36}, "d_band_centre_of_the_bonded_atoms_when_clean_eV": -0.2, "largest_move_of_a_slab_atom_Å": 0.28, "wavenumbers_cm-1": "97i 53 60 79 119 139 147 153 214 251 265 295 304 328 342 349 366 370 395 407 478 499 524 551 586 590 676 806 817 822 823 838 897 907 990 1005 1043 1052 1059 1107 1245 1331 1345 1355 1407 1419 3136 3141 3153 3155 3164", "structure_Å": "Mo1 0.00 0.00 2.21; C2 0.32 -1.04 4.26; H3 0.27 -2.12 4.33; C4 1.50 -0.27 3.98; H5 2.49 -0.69 3.80; C6 1.14 1.10 3.93; H7 1.80 1.93 3.73; C8 -0.27 1.19 4.20; H9 -0.85 2.11 4.22; C10 -0.76 -0.13 4.40; H11 -1.80 -0.40 4.58; C12 0.71 -1.80 1.49; O13 1.22 -3.01 1.83; C14 -0.25 2.48 1.53; O15 0.21 3.44 2.22; N16 -1.92 0.06 1.36; O17 -3.35 0.02 1.68; Mo(s) -0.84 -1.19 0.03; Mo(s) -1.46 1.63 0.15; Mo(s) 2.05 -1.03 0.04; Mo(s) 1.28 1.43 0.02; Mo(s) 0.20 -3.69 0.07; Mo(s) 2.94 -3.70 0.11; Mo(s) 0.24 4.06 0.08; Mo(s) -3.51 -1.24 0.05; Mo(s) -4.33 1.41 0.12"}}, "notes": ["Whatever has over nine atoms other than H is in a wider cell than the rest. Each energy is taken against its own cell's clean slab."], "doubts": ["Some of these results are doubtful; see the notes after them."], "notes_on_the_results": {"doubts": ["On PET-MAD the molecule broke as it landed in 39 of 112 tries, so it probably also has a faster way to split than this one."]}, "run_times": ["a search for a fragment's poses with the learned potential PET-MAD (117 atoms): 1,291 s on 16 vCPUs (AMD EPYC).", "a search for a step's saddles with the learned potential PET-MAD (117 atoms): 1,773 s on 16 vCPUs (AMD EPYC).", "rev-vdW-DF2 search for a saddle and its ends in our DFT code, with the learned potential PET-MAD choosing the steps, 2 runs (117 atoms): 1,712 to 4,928 s each on 16 vCPUs (AMD EPYC).", "rev-vdW-DF2 relaxation of a slab in our DFT code (100 atoms): 112 s on 16 vCPUs (AMD EPYC).", "rev-vdW-DF2 single point on a slab in our DFT code, with a search for lower electronic states, 3 runs (100 to 117 atoms): 64 to 807 s each on 16 vCPUs (AMD EPYC).", "r²SCAN+rVV10 single point on a slab in our DFT code, with a search for lower electronic states, 2 runs (100 to 117 atoms): 253 to 363 s each on 16 vCPUs (AMD EPYC).", "optB88-vdW single point on a slab in our DFT code, with a search for lower electronic states, 2 runs (100 to 117 atoms): 78 to 138 s each on 16 vCPUs (AMD EPYC).", "RPBE single point on a slab in our DFT code, with a search for lower electronic states, 2 runs (100 to 117 atoms): 63 to 121 s each on 16 vCPUs (AMD EPYC).", "searches for saddles and their ends with a learned potential, and not DFT (117 atoms): 13 s on one shared H100.", "rev-vdW-DF2 force constants of an adsorbate by finite differences in our DFT code, 3 runs (117 atoms): 1,298 to 1,881 s each on 16 vCPUs (AMD EPYC)."]}